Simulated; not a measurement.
{"formula": "Y4Fe3C5", "space_group": "C2/m", "property": "magnetic ground state among collinear orders", "method": {"name": "r²SCAN", "program": "dft", "known_error": "On metals of V to Ni other than oxides and halides in our tests, it told rightly whether a magnet has a net moment or is an antiferromagnet in 82 of 96, made strong magnets' net moments 14% too large on average, and gave moments to 13 of 22 that have no magnetic order. Its competing phases and elements may have used any of our builds. Put on one zero, their energies agreed within 0.13 meV per atom in nine of ten, but about one magnetic run in fifty ended in another state."}, "notes": ["The moments are spins alone, and a site's is that within a sphere whose radius is about 0.4 of its atom's shortest bond.", "A label such as Y1 counts that element's sites, in the structure's order.", "r²SCAN puts the magnetic metals Cr, Fe and Co too low in energy beside many of their compounds, so one that has been made can seem unstable, most of all where that element is among its competing phases.", "Plain r²SCAN's moments in the antiferromagnetic metals that we tested were about right where the measured ones are large, but 1 to 2 μB too high where those are about 2 μB or less. Plain r²SCAN also gives moments, small or large, to many metals that have no magnetic order."], "caution": "Some of these results are doubtful; see the notes after them.", "structure": {"cell": {"a": 11.281, "b": 3.723, "c": 9.527, "beta": 114.4}, "sites": [["Y", "4i", 0.1076, 0, 0.4027], ["Y", "4i", 0.2549, 0, 0.8303], ["Fe", "2a", 0, 0, 0], ["Fe", "4i", 0.4559, 0, 0.1671], ["C", "2b", 0, 0.5, 0], ["C", "4i", 0.3131, 0, 0.3874], ["C", "4i", 0.3969, 0, 0.3186]], "relaxed_in": "r²SCAN", "starting_structure": "a calculated one from the Alexandria database"}, "values": {"magnetic_order": "antiferromagnetic", "kind_of_order_is_decided_in_this_method": true, "net_moment_μB_per_formula_unit": 0.0, "site_moments_μB": {"Y1": [0.06, -0.06], "Fe1": [2.12, -2.12], "Fe2": [1.78, -1.78], "C1": [0.08, -0.08], "C2": [0.05, -0.05]}, "list_of_orders": [{"order": "the ground state's order (spins opposed in none of the Fe1–Fe2 pairs at 2.62 Å, all at 4.74 Å and all of the Fe2–Fe2 pairs at 5.96 Å)", "energy_meV_per_magnetic_atom": -54}, {"order": "spins opposed in none of the Fe1–Fe2 pairs at 2.62 Å, all at 4.74 Å and 4/5 of the Fe2–Fe2 pairs at 5.96 Å", "energy_meV_per_magnetic_atom": -27}, {"order": "spins opposed in none of the Fe1–Fe2 pairs at 2.62 Å, none at 4.74 Å and 1/5 of the Fe2–Fe2 pairs at 5.96 Å", "energy_meV_per_magnetic_atom": -22}, {"order": "parallel spins", "energy_meV_per_magnetic_atom": 0}, {"order": "spins opposed in all of the Fe1–Fe2 pairs at 2.62 Å, none at 4.74 Å and all of the Fe2–Fe2 pairs at 5.96 Å", "energy_meV_per_magnetic_atom": 123}]}, "ground_state": {"method": "r²SCAN", "program": "dft", "energy_above_hull_meV_per_atom": 95}, "notes_on_the_results": {"notes": ["By their coarse meshes of k-points, the list's energies can be several meV off.", "Spins are parallel out to 3.72 Å, and opposed in all of the Fe1–Fe2 pairs at 4.71 Å and in all of the Fe2–Fe2 pairs at 4.79 Å.", "This is the lowest state found from 20 collinear starts. The list's distances and energies, per Fe, are from rougher runs with fewer k-points, on the structure relaxed from parallel spins. With the two compared states relaxed and with the full k-points, this state lies 58 meV per Fe below parallel spins. The list leaves out further states, from +20 up."]}}